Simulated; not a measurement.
{"formula": "Ti(TeO3)2", "space_group": "P2_1/c", "property": "spin–orbit splittings at the band edges", "method": {"name": "r²SCAN with spin–orbit coupling", "program": "dft", "known_error": "In our tests on 11 semiconductors with no atom heavier than tellurium, r²SCAN's split-off energies were typically 5% under the measured ones (in Carrier and Wei, arXiv:cond-mat/0403409), while its gaps are usually too narrow, and its spin splittings have had only one test against measurement (Sakano et al., arXiv:1205.3005)."}, "notes": ["The bands, and so the gap, were made self-consistent with spin–orbit coupling, with no atom moved.", "The crystal has an inversion, which with time reversal keeps every level twofold, so no band's spins are split.", "Coordinates of k are in the reciprocal axes of the conventional cell.", "The remaining notes are on the crystal's structure and ground state.", "The gap in r²SCAN is typically 20 to 30% too narrow, by our tests."], "structure": {"cell": {"a": 4.881, "b": 8.436, "c": 7.145, "beta": 110.02}, "sites": [["Ti", "2a", 0, 0, 0], ["Te", "4e", 0.3968, 0.1494, 0.6847], ["O", "4e", 0.1108, 0.0664, 0.7749], ["O", "4e", 0.2857, 0.137, 0.1858], ["O", "4e", 0.2987, 0.6687, 0.5702]], "relaxed_in": "r²SCAN", "starting_structure": "a guess, made by putting other elements into another crystal's structure, and relaxing or resizing it with learned potentials"}, "values": {"r²SCAN_gap_without_the_coupling_eV": 2.99, "r²SCAN_gap_with_the_coupling_eV": 2.97, "valence_top_at": "near k = (0.04, 0, 0.39)", "conduction_bottom_at": "Γ", "valence_spin_splitting_meV": 0, "valence_spin_splitting_coefficient_α_eV_Å": 0, "conduction_spin_splitting_meV": 0, "conduction_spin_splitting_coefficient_α_eV_Å": 0}, "ground_state": {"method": "r²SCAN", "program": "dft", "energy_above_hull_meV_per_atom": 25, "magnetic_order": "none"}, "notes_on_the_results": {"notes": ["Without the coupling, neither edge is a threefold level that lies clear of the other bands, so no split-off energy is given."]}, "run_times": {"this_property": ["r²SCAN+SOC single point with band energies (18 atoms, 40 k-points, with a search for the band edges): 9.3 min on 16 vCPUs (Intel Xeon)."]}}